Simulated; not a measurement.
{"subject": "Diffusion of one Rh adatom on Ir(110)", "series": ["Adatoms on Ir(110), in which the adatom changes", "Rh adatoms on metals' fcc (110) faces, in which the substrate's metal changes"], "substrate": "The cell has Ir₈₄ and one adatom, in 10.83 × 11.49 Å at 90°, and is 23.6 Å high. It was cut from the fcc crystal (a = 3.830 Å in PBEsol), with close-packed rows along x, and its lowest 36 atoms are held. The clean slab was relaxed in each semilocal method, also from one random shake, which found nothing lower by over 0.02 eV. No other reconstruction was tried, whatever the real face does.", "method": {"PBEsol": "Plane-wave PAW in the DFT code, with a cutoff of 420 eV (the middle of a smooth one), 3 × 3 k-points centred on Γ, Gaussian smearing of 0.15 eV extrapolated to zero, and a dipole correction. Sites and saddles were run without spin, unless a test of each found a lower magnetic state. Each site and saddle is converged to 0.03 eV/Å on DFT's own forces, and each saddle's DFT curvature along its path is negative or nearly zero, unless a doubt says otherwise. Forces had an SCF tolerance of 1e-6 eV an atom, which is looser than the default. Each energy had the default, and the program's search for lower electronic states. In a magnetic slab that search keeps the order of the slab's moments.", "r²SCAN+rVV10": "Converged in the same way at its own lattice constant (+0.1%), with a cutoff of 570 eV. Its points began at PBEsol's, and it had no search of its own for other sites or paths.", "RPBE": "Converged in the same way at its own lattice constant (+1.5%), with a cutoff of 420 eV. Its points began at PBEsol's, and it had no search of its own for other sites or paths.", "search": "The learned potential PET-MAD-S v1.6.0, corrected to this case's 23 PBEsol points, proposed the structures. From 9 unlike places it found 1 site and traced 2 paths between sites, and 2 exchanges with one surface atom, of which DFT followed the lowest if it came within about 0.6 eV of the hops. Every energy here is DFT's, but which sites a saddle joins, and the stability of each point in other directions, rest on that corrected potential.", "left_out": "The energies have no zero-point or thermal part, and no spin–orbit coupling. The cell is neutral, and the surface has no defects but those named."}, "known_errors": ["Against 87 measured barriers on flat faces, mostly of metals, r²SCAN+rVV10's median error is 26% (0.08 eV), more often too high than too low, which misses our mark of 20%. Between cases that share an adatom or a substrate and differ by over 0.1 eV, it has the right order in 169 of 186 pairs, with a mean error of 47% of the mean difference. The measurements have errors too, and those of different laboratories sometimes differ severalfold. On the 67 that all three have, the median errors are 25% in r²SCAN+rVV10, 26% in PBEsol and 19% in RPBE.", "Against 26 measured adsorption energies of metal atoms, nearly all on metals, r²SCAN+rVV10's median error is 26% (0.53 eV; always guessing the measured median gives 15%), and it binds too strongly in 21. That misses our mark of 10%.", "A harder search from other starts, begun on another potential, was made for 24 random cases of this sort. It changed none of 31 barriers by over 0.03 eV, and 2 more had a value in only one of the searches. Rearranged structures are only met by chance, and it met one over 0.1 eV below the usual search's lowest in 1 of those cases. In one its lowest site was 1.6 eV (20%) higher.", "In 15 random cases on flat metals, two more layers with a finer k-mesh and more vacuum changed barriers by a mean of 0.01 eV (2% of their mean size) and at most 0.03 eV, and adsorption energies by a mean of 0.04 eV (1% or less of their mean size) and at most 0.14 eV. In 1 case the larger cell gave no barrier. In one more the two cells' lowest sites were unlike structures, 2.8 eV apart.", "In 11 random cases on flat metals, a wider cell changed barriers by a mean of 0.01 eV (3% of their mean size) and at most 0.07 eV, and adsorption energies by a mean of 0.04 eV (1% of their mean size) and at most 0.11 eV. In one more the two cells' lowest sites were unlike structures, 1.1 eV apart."], "meanings": "An adsorption energy is from the clean slab and the free atom, and is negative where the atom binds. A barrier for hopping is the highest saddle on the lowest route that was found from the adatom's lowest site to a copy of it, less that site's energy. A structure counts as rearranged, and not as a site, if an atom of the slab has left its place, or if the adatom lies over 2 Å below where it would touch the slab from above (by covalent radii). In an exchange the adatom takes a surface atom's place, and that atom becomes the adatom. Its barrier also counts from the lowest site.", "doubts": ["Some of these results are doubtful; see the notes after them."], "energies_eV": {"barrier for hopping, in the easiest direction": {"PBEsol": 0.809, "r²SCAN+rVV10": 0.771, "RPBE": 0.689}, "barrier for hopping, in any other direction": {"PBEsol": 1.605, "r²SCAN+rVV10": 1.525, "RPBE": 1.271}, "barrier for exchange with a surface atom": {"PBEsol": 1.31, "r²SCAN+rVV10": 1.248, "RPBE": 1.164}, "adsorption energy": {"PBEsol": -6.542, "r²SCAN+rVV10": -5.698, "RPBE": -5.002}}, "agreement_between_methods": ["The barrier for hopping spans 0.120 eV among these 3 methods, or 16% of their mean size.", "The adsorption energy spans 1.540 eV among these 3 methods, or 27% of their mean size.", "Of the easiest hop and exchange, the easiest hop is lower in PBEsol, r²SCAN+rVV10 and RPBE.", "They agree on the sign of each energy that more than one of them gives."], "rates_per_second": {"about": "At 25, 100, 250 and 400 °C, for crossing one copy of that saddle from the site that its barrier counts from, by transition-state theory with no tunnelling or recrossing. Every method takes PBEsol's prefactors, which treat the adatom alone, on a held slab, as a quantum harmonic oscillator. The prefactors haven't been checked against measurements, and an error of 0.1 eV in a barrier changes a rate 49-fold at 25 °C and 5.6-fold at 400 °C.", "hopping, in the easiest direction": {"prefactor": "1.2e12, 1.2e12, 1.2e12, 1.2e12 (from vibrations of 1.6, 3.5 and 6.0 THz at the site, and 5.2 and 5.3 THz across the saddle)", "PBEsol": "2.6e-2, 1.5e1, 2.0e4, 1.1e6", "r²SCAN+rVV10": "1.1e-1, 4.8e1, 4.6e4, 2.1e6", "RPBE": "2.8e0, 6.1e2, 2.9e5, 8.6e6", "fastest_over_slowest": "1.1e2, 42, 14, 7.9"}, "hopping, in any other direction": {"prefactor": "1.3e12, 1.3e12, 1.3e12, 1.3e12 (from vibrations of 1.6, 3.5 and 6.0 THz at the site, and 4.2 and 6.4 THz across the saddle)", "PBEsol": "9.4e-16, 2.7e-10, 4.4e-4, 1.2e0", "r²SCAN+rVV10": "2.1e-14, 3.2e-9, 2.6e-3, 4.9e0", "RPBE": "4.2e-10, 8.7e-6, 7.3e-1, 3.9e2", "fastest_over_slowest": "4.4e5, 3.2e4, 1.7e3, 3.2e2"}, "exchange with a surface atom": {"prefactor": "1.2e12, 1.2e12, 1.2e12, 1.2e12 (assumed to be that for hopping in the easiest direction, so these rates may be tenfold off or more)", "PBEsol": "8.9e-11, 2.5e-6, 3.0e-1, 1.9e2", "r²SCAN+rVV10": "9.9e-10, 1.7e-5, 1.2e0, 5.6e2", "RPBE": "2.6e-8, 2.4e-4, 7.6e0, 2.4e3", "fastest_over_slowest": "2.9e2, 94, 25, 12"}}, "routes_in_PBEsol": {"barrier for hopping, in the easiest direction": "The route runs along the close-packed rows. On the corrected potential the route has 1 move, of 2.7 Å, and advances by (2.7, 0.0) Å.", "barrier for hopping, in any other direction": "The route runs across the close-packed rows. On the corrected potential the route has 1 move, of 3.8 Å, and advances by (0.0, 3.8) Å.", "barrier for exchange with a surface atom": "On the corrected potential the Ir atom that is pushed out ends 4.8 Å from where the adatom was, across the close-packed rows."}, "sites_and_saddles_in_PBEsol": {"lowest site": {"place": "a hollow of the trough", "nearest_neighbours_A": "1 Ir at 2.53, 4 Ir at 2.64", "height_over_the_clean_slab's_outermost_atom_A": 1.29, "most_displaced_atom_of_the_slab": "Ir, by 0.07 Å", "adatom's_Bader_charge_e": 0.01, "adatom's_Hirshfeld_moment_muB": 0.0, "change_in_the_work_function_eV": -0.13, "atoms_around_the_adatom_A": "Rh 0.00 0.00 0.00; Ir 0.00 0.00 -2.53; Ir 1.36 -1.88 -1.26; Ir 1.36 1.88 -1.26; Ir -1.36 -1.88 -1.26; Ir -1.36 1.88 -1.26; Ir 2.73 0.00 -2.48; Ir -2.73 0.00 -2.48"}, "saddle of the hop in the easiest direction": {"energy_over_the_lowest_site_eV": 0.809, "place": "a long bridge, in the trough", "nearest_neighbours_A": "2 Ir at 2.42, 2 Ir at 2.79", "height_over_the_clean_slab's_outermost_atom_A": 1.31, "most_displaced_atom_of_the_slab": "Ir, by 0.11 Å", "adatom's_Bader_charge_e": 0.07, "adatom's_Hirshfeld_moment_muB": 0.0, "change_in_the_work_function_eV": -0.2, "adatom's_rough_share_of_the_motion_along_the_path": 0.97, "atoms_around_the_adatom_A": "Rh 0.00 0.00 0.00; Ir 0.00 2.03 -1.32; Ir 0.00 -2.03 -1.32; Ir 1.34 0.00 -2.44; Ir -1.34 0.00 -2.44; Ir 2.72 1.93 -1.29; Ir 2.72 -1.93 -1.29; Ir -2.72 1.93 -1.29; Ir -2.72 -1.93 -1.29"}, "saddle of the hop in another direction": {"energy_over_the_lowest_site_eV": 1.605, "place": "a short bridge, on a row", "nearest_neighbours_A": "2 Ir at 2.36", "height_over_the_clean_slab's_outermost_atom_A": 1.86, "most_displaced_atom_of_the_slab": "Ir, by 0.16 Å", "adatom's_Bader_charge_e": 0.02, "adatom's_Hirshfeld_moment_muB": 0.0, "change_in_the_work_function_eV": -0.37, "adatom's_rough_share_of_the_motion_along_the_path": 0.99, "atoms_around_the_adatom_A": "Rh 0.00 0.00 0.00; Ir -1.50 0.01 -1.81; Ir 1.50 0.01 -1.81; Ir 0.00 -1.88 -3.04; Ir 0.00 1.90 -3.04; Ir -1.35 -3.82 -1.86; Ir 1.35 -3.82 -1.86; Ir -1.35 3.84 -1.86; Ir 1.35 3.84 -1.86; Ir -2.71 -1.91 -3.04; Ir 2.71 -1.91 -3.04; Ir -4.09 0.01 -1.87; Ir 4.09 0.01 -1.87; Ir -2.71 1.93 -3.04; Ir 2.71 1.93 -3.04"}, "saddle of the exchange": {"energy_over_the_lowest_site_eV": 1.31, "nearest_neighbours_A": "1 Ir at 2.42, 1 Ir at 2.52, 1 Ir at 2.60, 1 Ir at 2.68", "height_over_the_clean_slab's_outermost_atom_A": 0.58, "most_displaced_atom_of_the_slab": "Ir, by 1.93 Å, with its neighbours 1 Rh at 2.42, 1 Ir at 2.43, 1 Ir at 2.55, 1 Ir at 2.61 Å", "adatom's_Bader_charge_e": 0.07, "adatom's_Hirshfeld_moment_muB": 0.0, "change_in_the_work_function_eV": 0.05, "adatom's_rough_share_of_the_motion_along_the_path": 0.61, "atoms_around_the_adatom_A": "Rh 0.00 0.00 0.00; Ir 1.08 -2.13 0.39; Ir -1.12 1.27 -1.87; Ir -2.47 -0.61 -0.57; Ir 1.62 1.22 -1.75; Ir 3.01 -0.74 -0.54; Ir 0.26 3.09 -0.57; Ir 0.28 -0.67 -3.15; Ir -1.05 -2.55 -1.74; Ir 1.67 -2.63 -1.92; Ir -2.44 3.16 -0.57; Ir -2.42 -0.67 -3.18"}, "end of the exchange": {"nearest_neighbours_A": "2 Ir at 2.65, 1 Ir at 2.67, 2 Ir at 2.68, 2 Ir at 2.72, 1 Ir at 2.74", "height_over_the_clean_slab's_outermost_atom_A": 0.07, "most_displaced_atom_of_the_slab": "Ir, by 2.77 Å, with its neighbours 1 Ir at 2.51, 1 Ir at 2.52, 1 Ir at 2.55, 1 Ir at 2.66, 1 Rh at 2.72 Å", "place": "in the place of the atom that it pushed out", "adatom's_Bader_charge_e": 0.07, "adatom's_Hirshfeld_moment_muB": 0.0, "change_in_the_work_function_eV": -0.07, "atoms_around_the_adatom_A": "Rh 0.00 0.00 0.00; Ir -1.37 -1.87 -1.27; Ir -1.33 1.94 -1.23; Ir 0.02 0.04 -2.67; Ir 1.37 -1.88 -1.33; Ir 1.38 1.93 -1.25; Ir 1.52 -1.91 1.19; Ir -2.72 0.04 -0.07; Ir 2.74 -0.02 -0.02; Ir 0.00 -3.73 -0.02; Ir -2.69 0.04 -2.68; Ir 2.73 0.04 -2.68; Ir 0.03 3.86 -0.07"}}, "clean_surface": {"work_function_eV": {"PBEsol": 5.07, "r²SCAN+rVV10": 5.05, "RPBE": 4.83}, "top_layer's_d_band_centre_from_the_Fermi_level_eV": {"PBEsol": {"Ir": -2.09}}, "largest_Hirshfeld_moment_of_an_atom_muB": {"PBEsol": 0.0, "r²SCAN+rVV10": 0.41, "RPBE": 0.0}}, "free_atom": {"moment_muB": {"PBEsol": 3.0, "r²SCAN+rVV10": 3.0, "RPBE": 3.0}}, "notes_on_the_results": {"doubts": ["For the lowest site, saddle of the hop in the easiest direction, saddle of the hop in another direction, saddle of the exchange and clean slab, the program warned in r²SCAN+rVV10 that it couldn't confirm the electronic state as the lowest.", "The clean slab is magnetic in r²SCAN+rVV10 (up to 0.41 μB on an atom), but not in PBEsol and RPBE. That magnetism may be an error of the functional, which its values then carry."]}, "run_times": ["r²SCAN+rVV10 relaxation of a bulk metal in the DFT code (1 atoms): 12 s on 8 vCPUs (AMD EPYC).", "r²SCAN+rVV10 relaxation of a clean slab (84 atoms): 2,723 s on 16 vCPUs (AMD EPYC).", "PBEsol relaxation of a bulk metal in the DFT code (1 atoms): 8 s on 8 vCPUs (AMD EPYC).", "PBEsol relaxation of a clean slab, 2 runs (84 atoms): 101 to 340 s each on 16 vCPUs (AMD EPYC).", "search for sites and paths on the learned potential PET-MAD-S v1.6.0 (85 atoms): 203 s on 8 vCPUs (AMD EPYC).", "PBEsol single points that steer the search in the DFT code, 5 runs (85 atoms): 102 to 315 s each on 16 vCPUs (AMD EPYC, Intel Xeon, Intel Xeon 6975P-C).", "search for sites and paths on the learned potential PET-MAD-S v1.6.0, corrected to the DFT points so far, 2 runs (85 atoms): 382 to 428 s each on 8 vCPUs (Intel Xeon).", "PBEsol points that settle a minimum, and its search for lower states, in the DFT code, 2 runs (85 atoms): 317 to 512 s each on 16 vCPUs (AMD EPYC 9R45, Intel Xeon).", "PBEsol points that settle a saddle, and its search for lower states, in the DFT code, 3 runs (85 atoms): 986 to 1,835 s each on 16 vCPUs (Intel Xeon).", "PBEsol single point of a clean slab, with the search for lower states, in the DFT code (84 atoms): 331 s on 16 vCPUs (AMD EPYC).", "PBEsol states of a free atom in the DFT code (1 atoms): 15 s on 8 vCPUs (AMD EPYC).", "PBEsol single points for the adatom's vibrations in the DFT code, 3 runs (85 atoms): 193 to 479 s each on 16 vCPUs (AMD EPYC, AMD EPYC 9755).", "r²SCAN+rVV10 single point of a clean slab, with the search for lower states, in the DFT code (84 atoms): 2,561 s on 16 vCPUs (AMD EPYC).", "r²SCAN+rVV10 states of a free atom in the DFT code (1 atoms): 56 s on 8 vCPUs (AMD EPYC).", "r²SCAN+rVV10 points that settle a minimum, and its search for lower states, in the DFT code (85 atoms): 3,659 s on 16 vCPUs (Intel Xeon 6975P-C).", "r²SCAN+rVV10 points that settle a saddle, and its search for lower states, in the DFT code, 3 runs (85 atoms): 3,064 to 6,328 s each on 16 vCPUs (AMD EPYC, Intel Xeon).", "RPBE relaxation of a bulk metal in the DFT code (1 atoms): 9 s on 8 vCPUs (AMD EPYC).", "RPBE relaxation of a clean slab, 2 runs (84 atoms): 121 to 388 s each on 16 vCPUs (AMD EPYC).", "RPBE single point of a clean slab, with the search for lower states, in the DFT code (84 atoms): 353 s on 16 vCPUs (AMD EPYC).", "RPBE states of a free atom in the DFT code (1 atoms): 13 s on 8 vCPUs (AMD EPYC).", "RPBE points that settle a minimum, and its search for lower states, in the DFT code (85 atoms): 480 s on 16 vCPUs (Intel Xeon).", "RPBE points that settle a saddle, and its search for lower states, in the DFT code, 3 runs (85 atoms): 535 to 1,085 s each on 16 vCPUs (AMD EPYC, Intel Xeon)."]}